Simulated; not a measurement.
{"step": "PtHF5* + H* → PtF5* + H2*", "face": "Pt(111)", "about": "Part of a network of reactions for the thermal atomic layer deposition of Pt on itself. The slab was cut from the crystal at rev-vdW-DF2's lattice (a = 3.954 Å), and is 6.8 Å thick, with its lowest 50% of atoms held. In rev-vdW-DF2's tests of this slab with Cl, CO and an adatom, a finer k-mesh than the energies' moved an energy of adsorption by up to 0.02 eV (1.5%), a wider cell (where the site was the same) by 0.03 eV (1.7%), and more held layers by 0.04 eV (2.7%), where the percentages are of those energies' mean size.", "method": "Plane-wave PAW DFT in our DFT code. rev-vdW-DF2 made the structures and vibrations, from starts that learned potentials proposed, and r²SCAN+rVV10, optB88-vdW and RPBE are single points on those structures. optB88-vdW is close kin to rev-vdW-DF2, so their agreement shows little, and RPBE has no dispersion, so it binds large fragments too weakly. A star marks what is adsorbed. Each fragment is alone in its cell on a clean face, where a film that grows is crowded and rough. Energies are electronic, with no zero-point energy unless they say so. The slab is Pt76, with its lowest 38 atoms held, in a cell of 1.29 nm² by 25 Å, with a dipole correction. Its k-mesh is 2×2 shifted for structures and 3×3 shifted for energies, which are extrapolated from a Gaussian smearing of 0.2 eV. Each energy had a search for lower electronic states. rev-vdW-DF2's also tested for a magnet, and the other methods have spin only where it found one. Reactants and products are each at their lowest found, and apart, from runs that aren't among those timed here. For a metal complex that any cycle doses, a whole silane, H2, O2, O3 and N2O, that is only among the forms in which it lands from the gas.", "search": "The learned potential PET-MAD began 36 scans and 80 guesses with the bonds half made, and refined the lowest.", "known_errors": ["Against 9 binding energies of H, O and small molecules on Ru, Rh and Ir, derived from measurements, the mean absolute error was 0.33 eV (29% of the mean size) in rev-vdW-DF2, 0.49 (43%) in r²SCAN+rVV10, 0.33 (29%) in optB88-vdW and 0.29 (25%) in RPBE. In rev-vdW-DF2, all of them were too strong. RPBE's error is mostly that of NH₃ and two alkanes, which it binds too weakly or not at all. In rev-vdW-DF2, 7 differences between them of over 0.2 eV (0.61 on average) were 25% off, and 100% had the right sign. So rev-vdW-DF2 missed our pass mark (0.2 eV and 25%, with differences under 50% off and 85% right in sign). Trends between faces are barely tested. No measured case had a halogen, a precursor or a large ligand, or was on Mo or a compound.", "In all 26 whole reactions that were checked against tabulated enthalpies (of metal halides, carbonyls and RuO₄), all four methods put the way from the gaseous precursor to the film too far uphill, by a mean 1.6 to 1.9 eV a molecule (47% to 57% of the mean size). Their spread doesn't show this error, and how it's shared among the steps is unknown.", "A random 162 steps were searched again on PET-MAD alone, about three times as hard and from another seed. In rev-vdW-DF2 its top was over 0.1 eV lower (about 14% of a typical barrier) in 24, and that much higher in 11. Only 10 of the lower ones were converged saddles that lead to the products, and those were at most 0.5 eV lower.", "As a test of the program alone, VASP made r²SCAN+rVV10 single points on the same structures for 1099 steps of smaller fragments without spin. Its barriers differed from our DFT code's by a mean 0.004 eV (0.6% of their mean size), and by at most 0.03."], "outcome": "Its barrier is unknown, which doesn't show that the step is slow. The search with the potential found no path from these reactants to these products.", "reaction_energy_eV": {"rev-vdW-DF2": 0.68, "r²SCAN+rVV10": 0.85, "optB88-vdW": 0.58, "RPBE": 0.77, "range": "0.27 eV, 38% of their mean size (0.27 eV without RPBE)", "signs": "agree"}, "run_times": ["a search for a fragment's poses with the learned potential PET-MAD (83 atoms): 784 s on 16 vCPUs (Intel Xeon).", "a search for a step's saddles with the learned potential PET-MAD (84 atoms): 6,087 s on 16 vCPUs (Intel Xeon)."]}